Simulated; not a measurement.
{"formula": "SiSe2", "space_group": "Ibam", "property": "Seebeck coefficient against doping and temperature", "of": {"carriers": "electrons"}, "method": {"name": "Boltzmann equation at a constant relaxation time, on HSE06's bands with spin–orbit coupling, as our own script fitted them to its levels and r²SCAN's", "program": "The DFT code and BoltzTraP2 26.3.1", "known_error": "In our only tests with gaps over 1 eV in r²SCAN, on three oxides and TiCoSb, whose gaps reach 2.2 eV, it fell short of all 14 measured coefficients, typically by a third."}, "notes": ["BoltzTraP2 interpolated the bands from 186 k-points that symmetry leaves distinct, and misses further points near the edges by about 1 meV.", "Each mass is that of one parabolic band with as many electrons and the same conductivity or Seebeck coefficient.", "The values without an axis are for grains of all orientations side by side.", "While one sign of carrier conducts, the coefficient depends on how the relaxation time changes with energy, and not on its length. The second set of values has scattering in proportion to the density of states, which in doped crystals missed measurements by more, nearly always falling short, and sometimes had the wrong sign.", "Doping only moves the Fermi level in the static crystal's bands, which is crude at 10²¹ per cm³. Phonon drag and polarons are left out, and whether the crystal can be so doped or so heated isn't calculated.", "The remaining notes are on the crystal's structure and ground state.", "A real form can lie above another if it is made at high pressure or temperature. DFT can also misrank two forms, as r²SCAN puts rutile above anatase, and hcp Co above bcc.", "The gap in r²SCAN+rVV10 is typically 20 to 30% too narrow, by our tests."], "caution": "Some of these results are doubtful; see the notes after them.", "structure": {"cell": {"a": 5.998, "b": 9.571, "c": 5.849}, "sites": [["Si", "4a", 0, 0, 0.25], ["Se", "8j", 0.2146, 0.1244, 0]], "relaxed_in": "r²SCAN+rVV10", "starting_structure": "a measured one from the Crystallography Open Database"}, "values": {"net_doping_per_cm3": [1e+18, 1e+19, 1e+20, 1e+21], "seebeck_coefficient_microvolt_per_K": {"300 K": [-452, -258, -96, -28], "600 K": [-545, -348, -165, -59], "900 K": [-603, -406, -217, -89]}, "seebeck_coefficient_with_scattering_by_density_of_states_microvolt_per_K": {"300 K": [-402, -211, -63, -3], "600 K": [-491, -295, -118, -7], "900 K": [-542, -345, -158, -18]}, "seebeck_coefficient_by_axis_microvolt_per_K": {"a": {"300 K": [-454, -260, -98, -22], "600 K": [-546, -349, -166, -44], "900 K": [-600, -402, -212, -66]}, "b": {"300 K": [-449, -255, -92, -25], "600 K": [-539, -342, -159, -54], "900 K": [-595, -398, -210, -85]}, "c": {"300 K": [-459, -265, -104, -42], "600 K": [-559, -362, -181, -87], "900 K": [-629, -432, -245, -126]}}, "conductivity_over_relaxation_time_1e18_per_ohm_m_s": {"300 K": [0.042, 0.42, 4.0, 31], "600 K": [0.04, 0.4, 3.8, 30], "900 K": [0.037, 0.37, 3.6, 29]}, "conductivity_over_relaxation_time_by_axis_1e18_per_ohm_m_s": {"a": {"300 K": [0.049, 0.48, 4.7, 35], "600 K": [0.047, 0.47, 4.5, 34], "900 K": [0.044, 0.44, 4.2, 31]}, "b": {"300 K": [0.059, 0.58, 5.4, 36], "600 K": [0.054, 0.53, 5.0, 36], "900 K": [0.049, 0.49, 4.7, 35]}, "c": {"300 K": [0.019, 0.19, 1.9, 21], "600 K": [0.019, 0.19, 1.9, 22], "900 K": [0.02, 0.2, 2.0, 23]}}, "fermi_level_above_the_conduction_band_bottom_eV": {"300 K": [-0.07, -0.01, 0.1, 0.41], "600 K": [-0.2, -0.08, 0.08, 0.4], "900 K": [-0.35, -0.17, 0.04, 0.38]}, "conductivity_mass_in_electron_masses": {"300 K": [0.67, 0.67, 0.71, 0.91], "600 K": [0.71, 0.71, 0.74, 0.92], "900 K": [0.75, 0.75, 0.78, 0.96]}, "seebeck_mass_in_electron_masses": {"300 K": [0.73, 0.73, 0.74, 0.94], "600 K": [0.74, 0.75, 0.76, 0.99], "900 K": [0.78, 0.78, 0.8, 1.0]}, "highest_power_factor_over_relaxation_time_1e10_W_per_m_K2_s": {"300 K": 3.9, "600 K": 11, "900 K": 23}, "doping_at_that_power_factor_per_cm3": {"300 K": 5e+19, "600 K": 2e+20, "900 K": 1e+21}, "seebeck_coefficient_at_that_power_factor_microvolt_per_K": {"300 K": -135, "600 K": -130, "900 K": -89}, "with_a_coefficient_of_at_least_100_microvolt_per_K": {"highest_power_factor_over_relaxation_time_1e10_W_per_m_K2_s": {"900 K": 22}, "doping_at_that_power_factor_per_cm3": {"900 K": 7e+20}, "seebeck_coefficient_at_that_power_factor_microvolt_per_K": {"900 K": -100}}, "gap_of_these_bands_eV": 2.63}, "ground_state": {"method": "r²SCAN+rVV10", "program": "dft", "energy_above_hull_meV_per_atom": 15, "magnetic_order": "none"}, "notes_on_the_results": {"notes": ["The bands are r²SCAN's, corrected by a fit to HSE06's own levels at 56 k-points. Near the edges the fit misses a point that is left out of it by about 1 meV, on average.", "The bands have a gap of 2.63 eV, against a gap of 2.05 eV in r²SCAN with spin–orbit coupling.", "Within 0.3 eV of their bottom, the conduction bands have minima at the zone-boundary point k = (0, 1, 0) (one valley). Here k is in the reciprocal axes of the conventional cell. Valleys with a barrier of under 15 meV between them count as one.", "The highest power factor is sought among the dopings of 10¹⁷ to 10²¹ per cm³ that give the coefficient the carriers' own sign, and leave the Fermi level within 0.5 eV of the gap. At 900 K it is still rising at one of those limits. At 900 K its coefficient is under 100 μV/K in size, so the carriers' own conduction of heat would leave a poor thermoelectric.", "The remaining notes are on the crystal's structure and ground state.", "The crystal lies 15 meV per atom above another structure of this formula, one built by analogy with a form of SiS₂, in space group P2_1/c, whose strongest bonds, judged by their lengths, form layers."]}, "run_times": {"this_property": ["r²SCAN single point, 2 runs (6 atoms): 6 s (72 k-points) and 6 s (245 k-points) on 4 vCPUs (AMD EPYC).", "r²SCAN single point with band energies, 2 runs (6 atoms, 72 k-points): 5 s (bands at 11 k-points) and 7 s (bands at 78 k-points) on 4 vCPUs (AMD EPYC).", "r²SCAN+SOC single point with band energies, 3 runs (6 atoms, 72 k-points): from 13 s (bands at 48 k-points) to 30 s (bands at 147 k-points) on 16 vCPUs, summing to 61 s.", "r²SCAN+SOC single point with band energies, 2 runs (6 atoms, 72 k-points): 15 s (bands at 4 k-points) and 18 s (bands at 11 k-points) on 4 vCPUs (AMD EPYC).", "Gaussian-process model of a hybrid's correction to the bands, 3 runs: 1 to 2 s each on 4 vCPUs (AMD EPYC), summing to 5 s.", "HSE06+SOC single point with band energies, 2 runs (6 atoms, 32 k-points, light settings): 3.5 min (bands at 25 k-points) and 5.1 min (bands at 20 k-points) on 16 vCPUs (AMD EPYC).", "BoltzTraP2, band interpolation and Boltzmann transport (6 atoms, 6 bands, 186 irreducible k-points): 5 s on 4 vCPUs (AMD EPYC).", "BoltzTraP2, band interpolation and search for valleys (6 atoms, 6 bands, 186 irreducible k-points): 3 s on 4 vCPUs (AMD EPYC).", "Together these used 2.6 vCPU-hours."]}}